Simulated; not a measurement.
{"formula": "CeHf7O16", "space_group": "P1", "property": "electronic permittivity and Born charges", "method": {"name": "HSE06 perturbation theory, with the ions held, on the structure from r²SCAN", "program": "dft", "known_error": "In our tests of HSE06 on 19 crystals without moments, the electronic permittivity was typically 2% from the measured one, and at worst 35% too low."}, "notes": ["The indices and the reflectance, at normal incidence, hold well below the gap and above the vibrations, and the polarisability is by Clausius and Mossotti's relation. A single permittivity is a mean over directions, and the single index and the reflectance follow from the mean electronic permittivity. The principal indices are listed lowest first, and the birefringence is their spread.", "Tensors have x along a and y in the plane of a and b, and a Born tensor is that of the atom at its site's listed position, with a row for each direction of the field. An element's sites are numbered in the structure's order.", "The structure's stability wasn't tested in HSE06.", "The values leave out spin–orbit coupling.", "The remaining notes are on the crystal's structure and ground state.", "The gap in r²SCAN is typically 20 to 30% too narrow, by our tests.", "With spin–orbit coupling a gap in r²SCAN is usually too narrow, so it needn't be nearer the real one than the gap without."], "caution": "The crystal's structure or ground state is in some doubt; see the notes after the results.", "structure": {"cell": {"a": 7.175, "b": 7.263, "c": 7.323, "alpha": 60.39, "beta": 60.82, "gamma": 89.68}, "sites": [["Ce", "1a", 0.0023, 0.0022, -0.0019], ["Hf", "1a", 0.0262, 0.5426, 0.9484], ["Hf", "1a", 0.0468, 0.026, 0.4463], ["Hf", "1a", 0.4942, 0.0048, 0.5104], ["Hf", "1a", 0.5095, 0.4938, 0.0093], ["Hf", "1a", 0.522, 0.0413, 0.9453], ["Hf", "1a", 0.5367, 0.5188, 0.4494], ["Hf", "1a", 0.9918, 0.5157, 0.5098], ["O", "1a", 0.0025, 0.3403, 0.8346], ["O", "1a", 0.1247, 0.8931, 0.7357], ["O", "1a", 0.1734, 0.8742, 0.2228], ["O", "1a", 0.1776, 0.3576, 0.1166], ["O", "1a", 0.3072, 0.4824, 0.3537], ["O", "1a", 0.3712, 0.6757, 0.6178], ["O", "1a", 0.4018, 0.1703, 0.697], ["O", "1a", 0.4065, 0.116, 0.2439], ["O", "1a", 0.4896, 0.8112, 0.8515], ["O", "1a", 0.6162, 0.3974, 0.7494], ["O", "1a", 0.6561, 0.8439, 0.1289], ["O", "1a", 0.6726, 0.3887, 0.2016], ["O", "1a", 0.8153, 0.0088, 0.3499], ["O", "1a", 0.8731, 0.1701, 0.6353], ["O", "1a", 0.8761, 0.6771, 0.7083], ["O", "1a", 0.8963, 0.6036, 0.2544]], "relaxed_in": "r²SCAN", "starting_structure": "an ordered model of a disordered alloy, made by putting other elements into a structure from the Materials Project or the Crystallography Open Database and relaxing it with the learned potential PET-OMat"}, "values": {"electronic_permittivity": 4.59, "refractive_index": 2.14, "principal_refractive_indices": [2.125, 2.131, 2.171], "birefringence": 0.045, "reflectance_below_the_gap": 0.132, "electronic_polarisability_Å3_per_formula_unit": 35.8, "electronic_permittivity_tensor": [[4.58, -0.07, 0.01], [-0.07, 4.67, 0], [0.01, 0, 4.52]], "born_charges_e": [{"site": "Ce", "mean": 5.56, "tensor": [[5.22, -0.08, -0.13], [-0.07, 6.02, 0.18], [0.05, 0.01, 5.45]]}, {"site": "Hf1", "mean": 5.22, "tensor": [[5.34, -0.24, -0.23], [-0.09, 5.47, 0.26], [-0.02, 0.02, 4.85]]}, {"site": "Hf2", "mean": 5.2, "tensor": [[4.99, -0.02, 0.27], [0.06, 5.37, -0.16], [0.26, 0.08, 5.24]]}, {"site": "Hf3", "mean": 5.22, "tensor": [[5.45, -0.2, 0.19], [-0.36, 5.05, -0.07], [-0.29, 0.06, 5.15]]}, {"site": "Hf4", "mean": 5.12, "tensor": [[5.04, -0.15, -0.17], [-0.24, 5.28, 0.24], [-0.04, -0.08, 5.06]]}, {"site": "Hf5", "mean": 5.18, "tensor": [[5.55, -0.23, -0.12], [-0.04, 5.0, 0.14], [-0.05, 0.02, 4.97]]}, {"site": "Hf6", "mean": 5.2, "tensor": [[4.92, -0.02, 0.08], [-0.18, 5.5, -0.35], [0.08, -0.1, 5.17]]}, {"site": "Hf7", "mean": 5.17, "tensor": [[5.31, -0.35, 0.27], [-0.4, 4.93, -0.49], [0.09, -0.12, 5.27]]}, {"site": "O1", "mean": -2.75, "tensor": [[-1.92, 0.16, -0.73], [0.12, -3.91, 0.43], [-0.84, 0.47, -2.41]]}, {"site": "O2", "mean": -2.66, "tensor": [[-2.28, 0.09, -0.09], [0.06, -2.99, -0.37], [0, -0.36, -2.7]]}, {"site": "O3", "mean": -2.66, "tensor": [[-2.79, -0.05, 0.24], [-0.08, -2.4, 0.2], [0.2, 0.14, -2.8]]}, {"site": "O4", "mean": -2.61, "tensor": [[-3.27, 0.21, -0.32], [0.24, -2.1, 0.76], [-0.44, 0.86, -2.45]]}, {"site": "O5", "mean": -2.6, "tensor": [[-3.35, 0.22, 0.29], [0.22, -2.02, -0.67], [0.42, -0.77, -2.45]]}, {"site": "O6", "mean": -2.64, "tensor": [[-1.99, 0.21, 0.67], [0.17, -3.5, -0.25], [0.78, -0.49, -2.42]]}, {"site": "O7", "mean": -2.63, "tensor": [[-2.41, 0, -0.01], [-0.01, -2.78, 0.24], [0.03, 0.26, -2.69]]}, {"site": "O8", "mean": -2.56, "tensor": [[-2.75, -0.06, -0.25], [-0.01, -2.29, -0.14], [-0.28, -0.05, -2.64]]}, {"site": "O9", "mean": -2.62, "tensor": [[-2.04, 0.23, -0.75], [0.18, -3.41, 0.24], [-0.76, 0.38, -2.4]]}, {"site": "O10", "mean": -2.52, "tensor": [[-2.3, -0.05, -0.04], [-0.03, -2.67, -0.17], [0.02, -0.22, -2.6]]}, {"site": "O11", "mean": -2.69, "tensor": [[-3.45, 0.15, -0.2], [0.07, -2.05, 0.87], [-0.36, 0.96, -2.57]]}, {"site": "O12", "mean": -2.54, "tensor": [[-2.79, -0.07, 0.25], [0.01, -2.29, -0.02], [0.26, 0, -2.56]]}, {"site": "O13", "mean": -2.67, "tensor": [[-3.45, 0.13, 0.3], [0.21, -1.97, -0.79], [0.47, -0.97, -2.6]]}, {"site": "O14", "mean": -2.61, "tensor": [[-2.14, 0.2, 0.54], [0.18, -3.18, -0.3], [0.63, -0.42, -2.52]]}, {"site": "O15", "mean": -2.56, "tensor": [[-2.23, 0, 0.18], [-0.04, -2.78, 0.3], [0.11, 0.32, -2.69]]}, {"site": "O16", "mean": -2.54, "tensor": [[-2.67, -0.07, -0.25], [0.04, -2.28, -0.08], [-0.33, -0.01, -2.66]]}]}, "ground_state": {"method": "r²SCAN", "program": "dft", "energy_above_hull_meV_per_atom": 44, "magnetic_order": "none"}, "notes_on_the_results": {"notes": ["The remaining notes are on the crystal's structure and ground state.", "The ground state's band edges weren't searched for again with spin–orbit coupling, so its gap with that may be too wide."]}, "run_times": {"this_property": ["HSE06 single point (24 atoms, 3×3×3 k-mesh): 3.2 min on 16 vCPUs (AMD EPYC).", "HSE06 DFPT permittivity and Born charges with their ground state (24 atoms, 3×3×3 k-mesh): 9.3 min on 32 vCPUs (AMD EPYC).", "Together these used 5.8 vCPU-hours."]}}